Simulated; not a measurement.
{"formula": "Tl2Sn2S5", "space_group": "C2/c", "property": "dielectric response", "method": {"name": "r²SCAN perturbation theory for the field, and r²SCAN+rVV10 finite displacements for the vibrations, at 0 K", "program": "dft", "known_error": "In our tests against measurements, in r²SCAN, electronic permittivities of main-group and closed-shell compounds were typically 4% too high (65 crystals), and static ones under 20 were 4% off (85, mostly measured at room temperature)."}, "notes": ["The indices and the reflectance, at normal incidence, hold well below the gap and above the vibrations, and the polarisability is by Clausius and Mossotti's relation. A single permittivity is a mean over directions, and the single index and the reflectance follow from the mean electronic permittivity. The principal indices are listed lowest first, and the birefringence is their spread.", "Tensors have x along a and y in the plane of a and b, and a Born tensor is that of the atom at its site's listed position, with a row for each direction of the field. An element's sites are numbered in the structure's order.", "The listed frequencies are harmonic, at Γ and transverse, with each degenerate set given once. Stability away from Γ wasn't calculated.", "The values leave out spin–orbit coupling.", "The remaining notes are on the crystal's structure and ground state.", "The gap in r²SCAN+rVV10 is typically 20 to 30% too narrow, by our tests."], "structure": {"cell": {"a": 11.127, "b": 7.659, "c": 11.554, "beta": 108.38}, "sites": [["Tl", "8f", 0.2205, 0.3263, 0.317], ["Sn", "8f", 0.0934, 0.1577, 0.941], ["S", "4e", 0, 0.674, 0.25], ["S", "8f", 0.0128, 0.1398, 0.1155], ["S", "8f", 0.1962, 0.4515, 0.0396]], "relaxed_in": "r²SCAN+rVV10", "starting_structure": "a measured one from the Crystallography Open Database"}, "values": {"static_permittivity": 18.7, "electronic_permittivity": 7.29, "ionic_permittivity": 11.4, "refractive_index": 2.7, "principal_refractive_indices": [2.612, 2.642, 2.84], "birefringence": 0.227, "reflectance_below_the_gap": 0.211, "electronic_polarisability_Å3_per_formula_unit": 37.8, "static_permittivity_tensor": [[17.1, 0, -0.5], [0, 18.2, 0], [-0.5, 0, 20.9]], "electronic_permittivity_tensor": [[6.84, 0, -0.11], [0, 6.98, 0], [-0.11, 0, 8.05]], "born_charges_e": [{"site": "Tl", "mean": 2.13, "tensor": [[1.82, 0.23, -0.14], [0.15, 2.05, 0.38], [-0.14, 0.15, 2.51]]}, {"site": "Sn", "mean": 3.8, "tensor": [[3.86, 1.15, 0.29], [1.02, 3.84, 0.21], [0.15, -0.3, 3.7]]}, {"site": "S1", "mean": -2.21, "tensor": [[-1.74, 0, -0.31], [0, -1.97, 0], [-0.08, 0, -2.91]]}, {"site": "S2", "mean": -2.35, "tensor": [[-2.45, -0.58, 0.21], [-0.52, -2.37, -0.36], [0.16, -0.4, -2.23]]}, {"site": "S3", "mean": -2.47, "tensor": [[-2.36, -0.66, -0.2], [-0.71, -2.52, -0.07], [-0.14, -0.03, -2.53]]}], "infrared_active_frequencies_cm-1": [35, 35, 41, 50, 56, 61, 65, 68, 103, 106, 134, 140, 151, 177, 204, 219, 258, 263, 278, 305, 317, 325, 328, 336], "permittivity_that_each_adds": [0.48, 0.53, 0.02, 1.84, 1.07, 0.32, 0.33, 0.6, 0.14, 0.0, 1.41, 0.11, 1.44, 0.53, 0.55, 0.92, 0.27, 0.15, 0.0, 0.24, 0.16, 0.23, 0.02, 0.06], "other_optical_frequencies_cm-1": [30, 33, 38, 40, 48, 50, 74, 79, 95, 99, 102, 109, 127, 143, 154, 161, 162, 194, 222, 268, 294, 301, 324, 332, 338, 341, 350], "highest_polar_longitudinal_frequency_cm-1": 350}, "ground_state": {"method": "r²SCAN+rVV10", "program": "dft", "energy_above_hull_meV_per_atom": 10, "magnetic_order": "none"}, "notes_on_the_results": {"notes": ["Of the 11.4 that the ions add to the mean permittivity, 1.84 comes from the vibration at 50 cm⁻¹ (kinetic energy 46% Tl, 32% Sn and 22% S), 1.44 from that at 151 cm⁻¹ (87% S and 12% Sn) and 1.41 from that at 134 cm⁻¹ (87% S and 12% Sn). The lowest vibration that adds 0.1 or more is at 35 cm⁻¹ (76% Tl and 15% Sn), and adds 0.48. The polar vibrations' mean frequency, weighted by what each adds and taken over inverse squares, is 68 cm⁻¹.", "The lowest optical vibration's kinetic energy is 95% Tl, and the highest one's 88% S and 12% Sn.", "The structure's symmetry forbids piezoelectricity."]}, "run_times": {"this_property": ["r²SCAN+rVV10 finite-difference Γ-point phonons with their ground state (18 atoms, 36 k-points): 2.2 min on 16 vCPUs (AMD EPYC).", "r²SCAN DFPT permittivity and Born charges with their ground state (18 atoms, 36 k-points, further k-points of its own for the field's response): 65 s on 16 vCPUs (AMD EPYC).", "Together these used 53 vCPU-minutes."]}}